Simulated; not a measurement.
{"formula": "CoPSe", "space_group": "Pbca", "property": "point defect", "of": {"defect": "Cl on Se's site"}, "method": {"name": "HSE06 supercell at one k-point, with the atoms held where r²SCAN left them after a search in PBEsol, and corrected for its size", "program": "VASP 6.6.1, with our DFT code for the band gap and the permittivities, our DFT code for the step to the valence-band top, and pydefect 0.10.1 for the correction", "known_error": "Twenty donors' levels were 0.13 eV from measured ones on average, but the eight deeper than 0.1 eV were 0.3 off and the worst 1.2. Any check of this hybrid's levels against measurement, here or in the notes, used r²SCAN's step from the supercell's highest filled level to the valence-band top. None was repeated with the hybrid's own step, which is used here. That step is calculated in our DFT code, and is taken to be the same in VASP."}, "notes": ["Charges from +1 to −1 were calculated, in a supercell of 96 atoms whose images lie 11.3 Å apart. There, at one mean-value k-point, away from Γ, VASP relaxed ten defect structures with PBEsol, and then, with r²SCAN, the best at each charge that the defect held. A relaxation stops, often at its first step in the second functional, once it is predicted to gain under 4 meV more in the first or 8 meV in the second, and that gain is counted. One that runs out of steps may have up to 50 meV left. The size correction (after Kumagai and Oba) uses a static permittivity of 22 to 23 by axis.", "Only the nearest neighbours are listed, so longer bonds may be left out.", "HSE06 may make the gap of a non-magnetic compound of Co far too wide, as it does pyrite's by over 1 eV, so levels may lie nearer one edge or both than is given."], "caution": "Some of these results are doubtful; see the notes after them.", "values": {"host_band_gap_eV": 1.47, "stable_charges": [1, 0], "further_charges_may_be_stable": true, "transition_levels": [{"charges": "+1/0", "above_valence_band_eV": null, "below_conduction_band_eV": null}]}, "structure": {"cell": {"a": 5.577, "b": 5.659, "c": 11.191}, "sites": [["Co", "8c", 0.0135, 0.1787, 0.1198], ["P", "8c", 0.1264, 0.6807, 0.5648], ["Se", "8c", 0.1184, 0.0703, 0.3237]], "relaxed_in": "r²SCAN", "starting_structure": "a calculated one from the Materials Project"}, "ground_state": {"method": "r²SCAN", "program": "our DFT code", "energy_above_hull_meV_per_atom": 0, "magnetic_order": "none"}, "notes_on_the_results": {"notes": ["VASP then ran HSE06 on two of the defect's structures and on the perfect cell, with the atoms held. Those are the states that were stable in r²SCAN or might become so, and the hybrid hasn't tested any other charge. The valence-band top is the perfect cell's highest level, moved by HSE06's own step from its k-point to the true top, and the gap of 1.5 eV is HSE06's by our DFT code. The step from the perfect cell's highest filled level to the valence-band top is 0.22 eV, by two HSE06 runs in our DFT code on r²SCAN's structures: the perfect supercell at its one k-point, and the crystal's own cell on a k-mesh. Having only one k-point shifts that level, usually downwards through the exact exchange, and counting the step from it cancels that error.", "A carrier is widely spread in the hybrid. In so small a cell its exchange with itself and the size correction then make its level too deep, so that isn't settled.", "As the Fermi level rises through the gap, the defect's charge goes from +1 to 0. (+1/0) isn't settled, and came out 1.19 eV above the valence-band top and 0.28 eV below the conduction-band bottom. No negative state was found to be stable in the gap.", "Counting from the valence-band top, the study from r²SCAN's energies, in the same gap, has (+1/0) shallow, about 0.039 eV from the conduction-band bottom by a hydrogen-like model.", "At a charge of +1, it has 3 Co at 2.33 to 2.45 Å and 1 P at 2.52 Å, where Se had 1 P at 2.33 Å and 3 Co at 2.37 to 2.43 Å. At a charge of 0, with one unpaired electron and 53% of the atoms' spin on three Co, it has 3 Co at 2.34 to 2.44 Å and 1 P at 2.55 Å, where Se had 1 P at 2.33 Å and 3 Co at 2.37 to 2.43 Å.", "At a charge of 0 a carrier has a wide orbital, which in so small a cell gains up to 0.09 eV too much by exchange with itself, so it may be bound that much less.", "At a charge of −1 the extra electrons spread widely from each of the search's usual starting structures that settled in PBEsol, whose conduction band lies too low. So four distorted starting structures were relaxed again at a k-point where that band lies 0.17 eV higher. None gave a settled structure with those electrons localised in the gap. A DX centre isn't ruled out.", "The remaining notes are on the crystal's structure and ground state.", "At its size, the gap in r²SCAN is typically 20 to 40% too narrow, by our tests, and can be under half the real one."]}, "run_times": {"this_property": ["Our DFT code, r²SCAN single point (24 atoms, 24 k-points): 16 s on 4 vCPUs (Intel Xeon).", "Our DFT code, HSE06 single point with band energies (24 atoms, 75 k-points, bands at 6 k-points): 9.3 min on 32 vCPUs (Intel Xeon).", "Our DFT code, r²SCAN single point with band energies (24 atoms, 64 k-points, bands at 4 k-points): 47 s on 4 vCPUs (Intel Xeon).", "Our DFT code, r²SCAN DFPT Γ-point phonons, permittivity and Born charges with their ground state (24 atoms, 64 k-points, further k-points of its own for the field's response): 4.0 min on 16 vCPUs (Intel Xeon).", "pydefect, finite-size charge corrections, 10 runs: 2 to 3 s each on 4 vCPUs, summing to 21 s.", "Our DFT code, HSE06 single point of the perfect supercell for the step to the valence-band top (96 atoms, 1 k-point): 75 s on 16 vCPUs (Intel Xeon).", "Our DFT code, HSE06 single point with band edges for the step to the valence-band top (24 atoms, 75 k-points): 83 s on 16 vCPUs (Intel Xeon).", "Its runs, timed or not, include those on the perfect crystal, and the semilocal search for the defect's structures."]}}